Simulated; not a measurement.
{"material": "amorphous Ta₅₀Bi₃₀Al₁₂Nb₈ oxide", "nominal_atomic_percent": {"Al": 3.9, "Bi": 9.74, "Nb": 2.6, "O": 67.53, "Ta": 16.23}, "how_its_cells_were_made": "The learned potential PET-MAD-S 1.6 cooled 6 melts of about 98 atoms (starting temperature 4000 to 4500 K) at 88 to 99 K/ps, with its pressure corrected to DFT's, to 45% of their starting temperature, and then to 300 K in a few ps. VASP, in r²SCAN+rVV10 without spin, then relaxed each glass's atoms and volume at 0 K. Springs kept the hot anions from pairing. So fast a quench leaves more disorder than a real glass has, and the composition may really crystallise or unmix.", "cell": "Number 2 of 6. One cell's values scatter about the glass's.", "atoms_in_the_cell": {"Al": 4, "Bi": 10, "Nb": 2, "O": 66, "Ta": 16}, "structure": {"method": "A learned potential's quench, last relaxed in r²SCAN+rVV10 by our DFT code.", "cubic_cell_side_angstrom": 11.429, "positions_angstrom": {"Al": [[4.26, 7.6, 7.43], [3.76, 5.38, 4.58], [4.98, 3.15, 5.75], [11.33, 2.12, 11.31]], "Bi": [[0.61, 5.02, 9.84], [9.49, 5.81, 3.6], [1.91, 1.85, 6.16], [9.12, 0.05, 10.69], [4.02, 7.88, 1.84], [3.89, 10.45, 8.85], [7.67, 3.27, 11.38], [6.87, 2.35, 8.0], [8.09, 0.09, 2.79], [9.94, 8.41, 6.3]], "Nb": [[5.04, 6.86, 10.23], [6.84, 9.96, 6.4]], "O": [[0.37, 9.4, 6.61], [5.84, 8.31, 6.94], [8.81, 3.04, 6.85], [7.54, 3.37, 3.28], [5.91, 11.0, 7.56], [7.66, 8.16, 5.31], [5.11, 10.81, 10.74], [9.55, 7.3, 8.13], [7.09, 6.84, 9.76], [2.9, 4.08, 10.03], [4.58, 8.41, 9.13], [5.45, 0.12, 2.26], [8.7, 9.54, 3.14], [2.73, 2.47, 7.99], [4.9, 4.02, 4.21], [6.99, 5.65, 4.4], [4.68, 6.11, 2.94], [2.04, 10.5, 1.74], [9.31, 7.16, 1.65], [5.2, 3.61, 7.51], [9.91, 3.96, 4.58], [11.37, 1.87, 7.03], [7.22, 5.67, 1.53], [2.26, 10.16, 10.28], [6.52, 10.99, 4.75], [2.02, 7.32, 1.98], [11.26, 8.55, 2.92], [9.13, 1.13, 4.39], [9.56, 2.08, 0.05], [2.37, 11.35, 6.86], [7.81, 3.92, 9.25], [3.64, 1.7, 0.32], [1.59, 5.13, 7.96], [9.75, 11.04, 1.39], [6.7, 2.6, 5.69], [5.28, 5.0, 10.76], [4.58, 6.56, 5.74], [2.08, 8.16, 4.68], [10.23, 4.72, 8.45], [3.79, 10.21, 4.62], [3.08, 8.85, 7.09], [0.43, 3.67, 0.7], [7.26, 1.05, 0.4], [9.13, 5.9, 10.7], [0.12, 2.95, 9.69], [2.12, 5.39, 3.86], [8.51, 10.14, 7.0], [11.29, 0.39, 10.41], [9.12, 1.42, 8.89], [5.52, 3.42, 1.51], [2.97, 4.25, 1.4], [11.27, 9.23, 0.26], [4.24, 6.08, 8.43], [3.34, 1.18, 3.13], [4.37, 1.49, 5.49], [7.43, 5.81, 7.21], [5.64, 2.41, 10.54], [3.32, 4.22, 6.02], [0.8, 1.06, 1.06], [1.07, 2.57, 3.2], [8.48, 8.89, 0.17], [6.01, 7.67, 0.39], [10.91, 6.79, 4.88], [11.4, 5.56, 2.57], [1.18, 11.14, 4.38], [3.6, 7.07, 11.36]], "Ta": [[6.14, 4.68, 2.78], [3.27, 4.27, 7.99], [1.98, 9.8, 5.83], [5.33, 0.78, 0.41], [10.22, 2.69, 8.16], [1.64, 0.63, 2.81], [8.61, 5.84, 8.82], [6.58, 6.74, 5.85], [4.12, 3.58, 11.42], [9.87, 9.02, 1.72], [4.76, 0.22, 4.15], [8.5, 2.79, 4.89], [1.02, 7.15, 3.55], [1.01, 10.65, 0.06], [7.88, 7.1, 0.25], [1.3, 4.17, 2.3]]}}, "density": {"method": "The volume that VASP's r²SCAN+rVV10 gave after the learned potential's quench.", "known_error": "It was 4% from the measured density (root mean square) in 45 oxide glasses and dense films.", "g_per_cm3": 7.05}, "thermal_conductivity": {"method": "Calculated by the harmonic theory of Allen and Feldman, in r²SCAN+rVV10 without spin, by our plane-wave PAW DFT code. That relaxed the cell's atoms again at its volume, to 0.003 eV/Å, and found its force constants by perturbation theory, at 500 eV and Γ. They were interpolated to 4×4×4 wavevectors, with the long-ranged forces of the Born charges. A mode's diffusivity sums its couplings to the others by the heat flux, and we gave that sum's delta function a Gaussian's standard deviation of 1.1 meV, which is four spacings of the lower half of the modes. The modes have Bose–Einstein statistics, and the structure is frozen at every temperature. Anharmonicity, the long free paths of sound waves, any electrons' heat and a film's interfaces are left out.", "known_error": "It usually reads low, and it failed its check on films. For about 55 bulk oxide glasses at room temperature, it gave a median 0.8 of the measured value, and 0.65 to 1.1 for eight in ten. About a quarter of those were measured as diffusivities, which we multiplied by our own heat capacities. For 19 oxide and nitride films the median was 0.8 too, but that range was 0.5 to 1.6, and it predicted the changes between one laboratory's films no better than assuming none. In–Zn and In–Ga–Zn oxides read 0.45 to 0.75, and no oxide of Hf or Zr could be checked. Other temperatures are nearly unchecked, and the cold values can be much lower still, as Si₃N₄'s was at 100 K.", "cautions": ["Some of these results are doubtful; see the notes after them."], "at_300_k_w_per_m_k": 0.538, "along_x_y_and_z_at_300_k_w_per_m_k": [0.548, 0.475, 0.592], "by_temperature_w_per_m_k": {"100 K": 0.281, "150 K": 0.372, "200 K": 0.443, "250 K": 0.497, "300 K": 0.538, "400 K": 0.592, "500 K": 0.623, "600 K": 0.642}, "notes_on_the_results": {"cautions": ["In this cell, some interpolated modes away from Γ are imaginary, and are left out."]}}, "dielectric_response": {"method": "Perturbation theory in r²SCAN+rVV10 by our DFT code, on a shifted 2×2×2 mesh, with the ions' part from the harmonic modes at Γ. One soft mode can dominate that part in a cell.", "known_error": "These weren't themselves checked against measurements. In 356 oxide cells both constants were a median 2% above those of a method in VASP, whose static constant erred by about 25% against measured oxides. That one was 1.6 to 1.8 times too high for five of nine films with much La or Zr, and only 0.4 to 0.6 of the four highest measured constants, those of Nb₂O₅, SrTa₂O₆, LaLuO₃ and a bismuth borate.", "electronic_dielectric_constant": 4.17, "static_dielectric_constant": 19.4, "mean_born_charges_e": {"Al": 3.14, "Bi": 4.22, "Nb": 5.55, "O": -2.42, "Ta": 5.86}}, "run_times": ["r²SCAN+rVV10 relaxation, perturbation theory with a field and Allen–Feldman sums in our DFT code (98 atoms): 640 s on 16 vCPUs (AMD EPYC)."]}